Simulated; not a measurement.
{"film": "amorphous In–Ga oxide (In:Ga = 1:2)", "defect": "one H in an oxygen vacancy", "method": "Plane-wave PAW DFT in VASP 6.6.1, with the potentials In_d, Ga_d_GW, Zn, O and H, at 450 eV, in a periodic amorphous cell of about 72 metal atoms, made self-consistent at the one k-point (¼, ¼, ¼). Each run begins with a rough one in PBEsol, which in a charged cell gives a BRMIX warning, as it starts from neutral atoms. Every run is a single point at a structure that r²SCAN relaxed in our DFT code, in a cell that a learned potential had quenched. A defect's structure is a minimum from a search about one site. It needn't be the lowest there, nor its charge the stable one. The cell has one defect for about 100 O, and a uniform background cancels any charge. Its O are matched to the perfect film's by the least movement, which also names any vacant site, and a distance from the defect is from the nearest of that site and its H. r²SCAN and LAK are meta-GGAs, and HSE06 is a screened hybrid. A quadrupole coupling, as NMR sees it, is C_Q = eQV_zz/h, where V_zz is the largest principal value in size of the electric field gradient at the nucleus, with the atoms at rest and no spin. η is that tensor's asymmetry, from 0 to 1, and near 1 the sign of C_Q means little. Q is 2.85783 for ²H, −25.58 for ¹⁷O, 772 for ¹¹⁵In, 107 for ⁷¹Ga and 122 for ⁶⁷Zn, in mb (Pyykkö, Mol. Phys. 116, 1328, 2018), the last good to 8%. The cores are frozen, so their polarisation is left out. The atoms described are any H, any hydroxyl's O, the nearest metal to any H on metal and, where electrons are trapped, the nearby metal or pair of metals whose spheres gain most s electrons in r²SCAN. Beside an H, those must also match the metals that hold the electrons in our DFT code. If that leaves no O or no metal, the most changed one is added, which is that within 4 Å whose 1s level the defect moves most, up or down. In, Ga and Zn count as bonded to O within 2.65, 2.35 and 2.5 Å, and to H within 2.45, 2.2 and 2.25, and H to O within 1.3.", "film's_making": "The film is modelled by 8 cubic, periodic and stoichiometric cells of 180 atoms, with no surface and no hydrogen of their own. A learned potential cooled each from a melt, at 10 K/ps from 1,900 to 700 K, at no pressure. r²SCAN relaxed the cells to zero pressure, though a cube keeps a shear stress of about 1 GPa, and aged them: it put a vacancy (neutral, and +2) or a proton at each O, or a hydride beside each metal atom, relaxed, undid that and relaxed again, and kept any form that was over 0.04 eV lower with no O–O or metal–metal bond. A wider search can still find lower ones. A sputtered or ALD film isn't made so, and its structure may differ.", "known_errors": "Against PySCF's r²SCAN with all electrons in 11 small molecules, the gradients at In, Ga and Zn were on average 10 to 12% too small with the usual potentials, and 2 to 4% with semicore ones, which free the next s and p shells. With either they were about 4% too small at O, and 3% too large at H. In four cells of amorphous InGaZnO₄, semicore potentials raised In's by 10%, Ga's by 9% and Zn's by 4%. No value here is corrected for that. In five defects' cells with the usual potentials, a cutoff of 600 eV or four k-points moved an element's in r²SCAN by under 1% on average. No larger cell was tried, and no second code has repeated a film.", "lab_check": "Against seven measured couplings of Zn, Ga and O in crystalline oxides and hydroxides, r²SCAN's median miss was 20%, which misses our bar of 15%, LAK's 20% and HSE06's 18%. r²SCAN's were 20 to 26% too small at three Ga, 43% at the one Zn, and up to 17% too large at three O. With semicore potentials, which we tried afterwards, its median miss was 18%. We found none at In or H, or in a film.", "series": "Quadrupole couplings: single H atoms in oxygen vacancies in amorphous In–Ga oxide (In:Ga = 1:2)", "cell": {"name": "cell 4, site 116", "atoms_with_no_defect": "In24 Ga48 O108", "side_Å": 13.1, "film's_density_g/cm³": 5.82}, "charge": "−1", "hydrogen_is": "H on metal", "metals_about_the_vacant_site_in_the_perfect_film": "InGa2", "atoms_within_4_Å_of_the_defect_or_described_below,_by_their_numbers_in_this_cell,_xyz_in_Å": "the vacant site: 0.30 -0.70 0.01; H 179: 0.00 0.00 0.00; Ga 69: 1.39 0.65 0.33; In 22: -0.32 -0.96 -1.93; Ga 24: 0.73 -1.67 2.21; O 136: 1.97 -0.34 1.87; O 79: 0.16 -3.05 1.10; O 175: 1.09 2.35 0.91; O 127: 2.83 0.44 -0.83; O 109: 0.73 0.80 -2.69; In 18: 0.72 -3.46 -0.95; O 167: -0.89 -1.14 2.84; O 91: -2.30 -0.22 -2.08; O 102: -2.33 -2.37 -0.13; O 151: -0.96 2.74 -1.32; O 95: 3.02 -2.51 0.12; O 162: -1.81 2.72 1.42; Ga 31: 3.63 -1.27 -1.18; O 170: 2.51 -1.34 -2.79; Ga 48: -0.36 3.59 0.38; In 3: -1.87 -3.04 1.78; Ga 30: -0.10 2.42 -2.98; In 23: -3.76 -1.08 -0.83", "about_this_form": ["In r²SCAN this form's highest filled level lies over the conduction edge or within 0.3 eV of it, so in a larger cell the band may take its electrons.", "Its H is bonded as at charge +1, and metals nearby trap the two further electrons. Except in Ga-rich films with no In, such forms nearly always lie over their site's form at +1 in HSE06, even with the Fermi level at the conduction edge."], "nuclei": [{"nucleus": "²H of atom 179", "is": "an H on metal", "neighbours_(and_how_many_O_each_metal_has)": "Ga at 1.57 Å (3 O), In at 2.18 Å (3 O); nearest O at 2.73 and 2.74 Å", "C_Q_MHz": {"r²SCAN": 0.074, "LAK": 0.078, "HSE06": 0.075}, "η": {"r²SCAN": 0.17, "LAK": 0.17, "HSE06": 0.18}}, {"nucleus": "¹⁷O of atom 136", "is": "the most changed O within 4 Å", "neighbours_(and_how_many_O_each_metal_has)": "Ga at 1.84 Å (4 O), Ga at 1.92 Å (3 O), In at 2.11 Å (5 O)", "from_the_defect_Å": 2.52, "in_the_perfect_film": "Ga at 1.91 Å (4 O), Ga at 1.91 Å (5 O), In at 2.12 Å (6 O), In at 2.58 Å (6 O)", "moved_from_there_Å": 0.16, "in_the_perfect_film_in_r²SCAN": {"C_Q_MHz": 3.1, "η": 0.05}, "C_Q_MHz": {"r²SCAN": 4.16, "LAK": 3.88, "HSE06": 4.33}, "η": {"r²SCAN": 0.07, "LAK": 0.09, "HSE06": 0.05}}, {"nucleus": "⁷¹Ga of atom 69", "is": "the nearest metal to an H on metal", "neighbours": "O at 1.82, 1.86 and 1.92 Å; H at 1.57 Å; nearest metal Ga at 3.06 Å", "from_the_defect_Å": 1.57, "in_the_perfect_film": "O at 1.81, 1.84, 1.86 and 1.91 Å; nearest metal Ga at 2.78 Å", "moved_from_there_Å": 0.16, "in_the_perfect_film_in_r²SCAN": {"C_Q_MHz": 18.7, "η": 0.78}, "C_Q_MHz": {"r²SCAN": 20.7, "LAK": 20.7, "HSE06": 21.5}, "η": {"r²SCAN": 0.43, "LAK": 0.41, "HSE06": 0.42}}, {"nucleus": "¹¹⁵In of atom 22", "is": "a metal with a share of the trapped electrons", "neighbours": "O at 2.12, 2.19 and 2.28 Å; H at 2.18 Å; nearest metal In at 2.87 Å", "from_the_defect_Å": 2.06, "in_the_perfect_film": "O at 2.05, 2.09, 2.14, 2.25 and 2.25 Å; nearest metal Ga at 3.04 Å", "moved_from_there_Å": 0.22, "s_electrons_gained_in_r²SCAN": 0.21, "in_the_perfect_film_in_r²SCAN": {"C_Q_MHz": -156, "η": 0.48}, "C_Q_MHz": {"r²SCAN": -322, "LAK": -340, "HSE06": -346}, "η": {"r²SCAN": 0.35, "LAK": 0.33, "HSE06": 0.35}}, {"nucleus": "¹¹⁵In of atom 18", "is": "a metal with a share of the trapped electrons", "neighbours": "O at 2.16, 2.20, 2.22 and 2.22 Å; nearest metal In at 2.87 Å", "from_the_defect_Å": 2.96, "in_the_perfect_film": "O at 2.09, 2.11, 2.14, 2.17 and 2.29 Å; nearest metal In at 3.16 Å", "moved_from_there_Å": 0.43, "s_electrons_gained_in_r²SCAN": 0.08, "in_the_perfect_film_in_r²SCAN": {"C_Q_MHz": -252, "η": 0.41}, "C_Q_MHz": {"r²SCAN": 210, "LAK": 216, "HSE06": 223}, "η": {"r²SCAN": 0.38, "LAK": 0.48, "HSE06": 0.42}}], "other_atoms_within_4_Å": {"columns": "the atom (and its neighbours), its distance from the defect in Å, C_Q in MHz in the perfect film in r²SCAN, the same here in r²SCAN, LAK and HSE06, and η here in r²SCAN", "rows": ["Ga 24 (4 O, was 5 O) 2.44 16.9 21.0 21.1 21.8 0.22", "O 79 (In3Ga) 2.60 -2.94 2.88 2.76 2.96 0.19", "O 175 (Ga3) 2.74 5.34 4.68 4.35 4.88 0.42", "O 127 (Ga3) 2.90 3.90 5.12 4.92 5.23 0.65", "O 109 (InGa2) 2.90 5.23 5.44 5.11 5.61 0.27", "O 167 (In2Ga) 3.10 -3.95 5.22 4.89 5.40 0.71", "O 91 (In2Ga) 3.10 5.21 5.13 4.74 5.38 0.30", "O 102 (In3) 3.11 4.27 3.53 3.30 3.79 0.39", "O 151 (Ga3) 3.19 5.69 6.03 5.70 6.21 0.16", "O 95 (InGa2, was In2Ga2) 3.27 3.33 -3.46 -3.35 -3.54 0.13", "O 162 (Ga3) 3.56 5.77 5.70 5.26 5.94 0.59", "Ga 31 (5 O) 3.59 9.8 11.1 11.1 11.3 0.64", "O 170 (Ga3) 3.62 3.66 6.10 5.88 6.31 0.22", "Ga 48 (6 O) 3.63 12.0 13.2 13.4 13.5 0.64", "In 3 (6 O, was 5 O) 3.65 301 306 304 319 0.33", "Ga 30 (4 O) 3.84 -18.0 -16.4 -16.3 -17.2 0.87", "In 23 (6 O) 4.00 -205 -201 -201 -211 0.46"]}, "run_times": ["r²SCAN ground state, with core levels and field gradients, in VASP, 2 runs (180 atoms): 694 to 738 s each on 16 vCPUs (AMD EPYC, Intel Xeon).", "LAK ground state, with core levels and field gradients, in VASP (180 atoms): 970 s on 16 vCPUs (AMD EPYC).", "HSE06 ground state, with core levels and field gradients, in VASP (180 atoms): 4,473 s on 16 vCPUs (AMD EPYC)."]}